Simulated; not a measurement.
{"material": "amorphous SiO₂/largely crystalline HfO₂ with an oxide layer of Lu, at 3.6×10¹⁴ cations/cm²", "family": "thinner and thicker dipole layers between amorphous silica and largely crystalline hafnia", "design": {"dopant": "Lu", "codopant": null, "share": 50, "cations": 4}, "added_cations_1e14_per_cm2": {"Lu": 3.63}, "method": "Learned potentials made this structure. NEP89 quenched the two films, and PET-MAD relaxed them, and then, with every mass set to 25 u, melted the middle of the stack at 5000 K, held it at 3200 K for 4.5 ps, cooled it to 1400 K in 9 ps and then to 100 K, and relaxed it. r²SCAN at 500 eV (PAW, Γ point, dipole correction) then relaxed it for up to 12 steps, towards 0.12 eV/Å. Atoms tagged 0 stayed where the potentials put them, and those tagged 2 moved as one body. The undoped stacks' and crystalline oxides' values were calculated beforehand in the DFT code, with the same PAW files. A threshold shift is the vacuum step of a blank, which is the same stack with a layer of HfO₂, less this stack's. The blank's layer has as many cations as this one. What HSE06 adds to the blank is taken from a blank with eight. No cell was tested for whether bonds still join the silica to the hafnia.", "check_against_measurements": "At this dose the method failed its check. With La, Al and Y, mean shifts from the blank were 0.165 V off, where predicting no shift gives 0.166, though the three came out in the measured order. From the stack with no layer, which wasn't the check's zero, they were 0.05 V off. The measured values were interpolated or scaled from other doses, and the other elements and quantities are unchecked at this one. No measured shift was compared for Lu.", "limits": "There is no silicon channel, gate metal or fixed charge, and the layer was put at the interface by hand. The potentials have no explicit long-range electrostatics. PET-MAD's energies favour large dipoles more than r²SCAN's do, so it probably exaggerates differences between layers. The slab's free faces can set its gap. The melt's height is fixed by an assumed volume for each oxide, which the added thickness mostly repeats.", "note": "This is one small glass. Its step scatters from glass to glass by 0.6 to 1.2 V, depending on the layer, so only the mean of many is a prediction. A state's shares are as the DFT code divides it among the atoms, and another division would give other shares.", "zero_of_the_shifts": "The blank only adds HfO₂ to HfO₂, which should shift nothing, yet its vacuum step lies 0.21 ± 0.05 V from that of the stack with no layer, for an unknown cause. So the zero of these shifts is unsure by about that much, and those from the blank were mostly more negative than the measured ones. This layer's mean shift is negative from the blank and positive from the stack with no layer, so the calculation doesn't show which way it moves a threshold.", "threshold_shift_of_all_cells_V": {"mean": -0.047, "standard_error": 0.087, "cells": 128, "mean_from_the_stack_with_no_layer": 0.166}, "r2SCAN": {"vacuum_step_hafnia_less_silica_eV": -1.511, "slab_gap_eV": 4.252, "highest_filled_state_shares": {"Si": 0.0, "O": 0.94, "Hf": 0.03, "Lu": 0.03}, "lowest_empty_state_shares": {"Si": 0.0, "O": 0.38, "Hf": 0.61, "Lu": 0.0}, "threshold_shift_V": -0.091, "largest_force_left_eV_per_angstrom": 0.113, "dopants": {"Lu": {"effective_coordination_number": 4.76, "oxygen_bond_angstrom": 2.2, "share_of_its_oxygens_on_Si": 0.65, "share_of_its_oxygens_on_Hf": 0.59}}, "Si_O_Si_bridges": 42, "oxygens_on_one_Si": 12, "O_O_bonds": 0}, "structure_from_the_learned_potentials": {"cell_angstrom": [10.5, 10.5, 28.0], "elements": "Si Si O O Si O O Si O Si Si Si O O O O Si Si O O O O Si O O O O O Si O Si O O O O O Si O Si O Si O O O O O O O O O Si O Si Si Si Si O Si O O O O O Si Si O O O O O O Si O O O O O O Hf O O O O O Hf O O Hf O Hf O O Hf O O O Hf Hf O Hf Hf O O Hf O O O O Hf Hf O Hf Hf Hf O O O O Hf O O O O O O O Hf O Hf Hf O O Hf O O O O Hf Hf Hf O Hf O O Lu O Lu O O O Lu Lu O O", "tags": "1001111011100101110100101010010110101001110001111110100011100001001110101122122121122222211111211212222112122221212111122211111121222121212111221111111111", "positions_angstrom": [[7.903, 6.567, 14.955], [10.06, 7.42, 6.503], [2.42, 7.739, 7.642], [3.709, 8.159, 9.98], [10.174, 8.572, 14.46], [0.286, 3.257, 9.573], [6.768, 5.426, 10.761], [6.4, 3.985, 7.05], [6.751, 0.753, 11.198], [1.553, 1.962, 11.885], [6.518, 1.204, 12.735], [7.18, 6.887, 6.197], [9.618, 8.591, 7.555], [2.271, 1.195, 13.163], [2.889, 2.609, 8.566], [0.886, 9.604, 10.371], [9.6, 2.454, 10.413], [7.876, 4.748, 9.808], [6.654, 5.325, 6.107], [1.56, 5.61, 10.67], [2.307, 5.9, 5.846], [6.117, 7.909, 5.466], [2.753, 4.78, 11.391], [0.992, 3.598, 7.04], [3.914, 4.362, 10.282], [8.722, 7.001, 5.637], [10.325, 7.415, 11.09], [6.251, 1.048, 8.614], [8.091, 9.01, 7.92], [3.527, 5.48, 12.655], [3.432, 8.661, 8.492], [2.221, 1.23, 10.611], [10.048, 2.743, 14.919], [0.709, 1.144, 8.487], [8.345, 3.418, 10.652], [4.889, 4.062, 7.619], [10.426, 5.827, 10.823], [2.571, 5.163, 8.32], [4.986, 8.916, 6.091], [2.275, 8.07, 12.104], [1.637, 0.219, 9.469], [0.078, 9.101, 12.972], [0.806, 8.001, 5.599], [0.138, 6.085, 7.264], [6.625, 2.439, 6.469], [4.944, 1.746, 12.809], [8.853, 1.222, 9.664], [4.908, 4.993, 14.929], [10.427, 1.908, 11.751], [9.284, 5.597, 9.676], [3.789, 8.412, 11.572], [2.778, 10.134, 8.485], [0.793, 8.56, 11.62], [1.266, 2.675, 8.375], [3.678, 4.028, 8.686], [6.469, 0.862, 6.989], [5.041, 7.683, 12.201], [3.799, 0.626, 13.027], [7.56, 2.207, 13.385], [7.447, 4.266, 8.249], [7.717, 10.283, 6.933], [4.834, 8.659, 7.698], [3.55, 8.438, 5.405], [7.37, 0.547, 9.739], [1.484, 5.181, 7.094], [7.299, 7.582, 7.683], [2.075, 3.459, 12.034], [7.715, 9.485, 9.416], [6.605, 10.383, 13.719], [5.354, 0.035, 6.064], [3.975, 9.994, 11.922], [2.321, 7.546, 6.027], [9.399, 7.029, 14.493], [2.825, 6.371, 16.831], [3.592, 4.398, 22.544], [6.038, 7.892, 22.592], [5.018, 4.458, 17.976], [6.357, 6.141, 20.78], [7.474, 0.893, 21.06], [2.596, 4.407, 18.958], [3.636, 6.137, 20.584], [10.284, 9.124, 17.897], [2.468, 7.916, 18.96], [8.891, 9.64, 20.583], [7.475, 4.392, 21.066], [8.845, 7.893, 22.54], [3.591, 0.893, 22.535], [2.226, 7.89, 21.061], [6.032, 0.888, 22.585], [1.246, 7.77, 17.24], [4.074, 0.037, 14.561], [9.179, 0.769, 17.176], [8.101, 9.669, 17.968], [4.954, 7.871, 18.328], [8.839, 0.895, 22.536], [2.33, 0.896, 18.983], [0.649, 0.446, 17.848], [10.139, 6.14, 22.169], [1.196, 1.166, 16.093], [2.226, 4.392, 21.066], [4.891, 9.638, 22.163], [6.356, 2.643, 20.777], [1.111, 9.641, 20.782], [3.806, 2.902, 18.486], [2.949, 2.848, 16.671], [6.036, 4.388, 22.595], [7.639, 6.35, 16.555], [8.885, 2.646, 20.583], [4.888, 6.139, 22.171], [2.222, 0.892, 21.064], [3.636, 2.648, 20.585], [8.748, 6.035, 18.354], [7.477, 7.89, 21.065], [0.731, 3.347, 16.402], [1.107, 6.14, 20.774], [7.508, 0.836, 18.969], [6.689, 9.472, 16.528], [2.518, 9.657, 17.067], [8.618, 2.587, 18.22], [8.843, 4.398, 22.541], [3.639, 9.638, 20.579], [1.106, 2.641, 20.774], [0.994, 8.123, 15.287], [7.379, 2.539, 16.548], [0.184, 2.387, 18.246], [9.508, 4.254, 17.093], [3.253, 5.986, 14.797], [7.868, 7.838, 18.871], [10.138, 9.64, 22.17], [3.895, 6.162, 18.485], [0.788, 7.888, 22.591], [0.782, 0.892, 22.593], [4.888, 2.641, 22.17], [4.133, 7.751, 14.895], [0.786, 4.388, 22.592], [7.684, 4.365, 18.908], [3.595, 7.891, 22.534], [3.91, 9.508, 18.564], [10.137, 2.641, 22.168], [5.72, 8.986, 14.851], [0.092, 6.423, 17.97], [3.171, 0.876, 16.14], [6.362, 9.639, 20.772], [8.885, 6.143, 20.583], [6.475, 4.386, 16.257], [9.194, 9.645, 15.085], [5.827, 5.826, 12.58], [6.803, 7.426, 14.176], [10.044, 4.962, 12.103], [7.728, 5.057, 14.367], [8.474, 1.221, 15.053], [9.905, 4.676, 14.038], [1.367, 4.843, 15.095], [4.499, 0.857, 17.673]]}, "structure_after_r2SCAN": {"cell_angstrom": [10.5, 10.5, 28.0], "elements": "Si Si O O Si O O Si O Si Si Si O O O O Si Si O O O O Si O O O O O Si O Si O O O O O Si O Si O Si O O O O O O O O O Si O Si Si Si Si O Si O O O O O Si Si O O O O O O Si O O O O O O Hf O O O O O Hf O O Hf O Hf O O Hf O O O Hf Hf O Hf Hf O O Hf O O O O Hf Hf O Hf Hf Hf O O O O Hf O O O O O O O Hf O Hf Hf O O Hf O O O O Hf Hf Hf O Hf O O Lu O Lu O O O Lu Lu O O", "tags": "1001111011100101110100101010010110101001110001111110100011100001001110101122122121122222211111211212222112122221212111122211111121222121212111221111111111", "positions_angstrom": [[7.778, 6.527, 14.794], [10.06, 7.42, 6.503], [2.42, 7.739, 7.642], [3.674, 8.094, 9.965], [10.034, 8.464, 14.338], [0.265, 3.266, 9.554], [6.732, 5.467, 10.728], [6.4, 3.985, 7.05], [6.71, 0.734, 11.162], [1.495, 2.006, 11.866], [6.452, 1.249, 12.664], [7.18, 6.887, 6.197], [9.618, 8.591, 7.555], [2.221, 1.236, 13.146], [2.889, 2.609, 8.566], [0.855, 9.608, 10.331], [9.566, 2.488, 10.392], [7.846, 4.775, 9.79], [6.654, 5.325, 6.107], [1.526, 5.633, 10.569], [2.307, 5.9, 5.846], [6.117, 7.909, 5.466], [2.696, 4.808, 11.317], [0.992, 3.598, 7.04], [3.905, 4.368, 10.274], [8.722, 7.001, 5.637], [10.28, 7.417, 11.031], [6.251, 1.048, 8.614], [8.091, 9.01, 7.92], [3.436, 5.57, 12.549], [3.432, 8.661, 8.492], [2.164, 1.258, 10.606], [9.873, 2.612, 14.802], [0.709, 1.144, 8.487], [8.306, 3.443, 10.63], [4.889, 4.062, 7.619], [10.399, 5.839, 10.743], [2.571, 5.163, 8.32], [4.986, 8.916, 6.091], [2.201, 8.111, 12.099], [1.628, 0.224, 9.461], [-0.059, 9.109, 12.892], [0.806, 8.001, 5.599], [0.138, 6.085, 7.264], [6.625, 2.439, 6.469], [4.873, 1.769, 12.713], [8.839, 1.24, 9.654], [4.724, 4.941, 14.814], [10.372, 1.956, 11.749], [9.243, 5.618, 9.614], [3.704, 8.449, 11.539], [2.778, 10.134, 8.485], [0.721, 8.573, 11.577], [1.266, 2.675, 8.375], [3.678, 4.028, 8.686], [6.469, 0.862, 6.989], [4.964, 7.814, 12.262], [3.731, 0.643, 12.899], [7.486, 2.277, 13.281], [7.447, 4.266, 8.249], [7.717, 10.283, 6.933], [4.834, 8.659, 7.698], [3.55, 8.438, 5.405], [7.371, 0.543, 9.725], [1.484, 5.181, 7.094], [7.299, 7.582, 7.683], [2.047, 3.491, 11.991], [7.727, 9.483, 9.417], [6.559, 10.457, 13.685], [5.354, 0.035, 6.064], [3.859, 10.06, 11.74], [2.321, 7.546, 6.027], [9.283, 6.915, 14.313], [2.614, 6.256, 16.678], [3.388, 4.278, 22.343], [5.834, 7.773, 22.391], [4.812, 4.336, 17.78], [6.154, 6.021, 20.578], [7.27, 0.773, 20.858], [2.392, 4.276, 18.755], [3.433, 6.018, 20.382], [10.098, 9.026, 17.734], [2.273, 7.814, 18.773], [8.687, 9.52, 20.382], [7.271, 4.272, 20.864], [8.641, 7.773, 22.339], [3.387, 0.774, 22.334], [2.022, 7.77, 20.86], [5.829, 0.768, 22.383], [1.054, 7.667, 17.088], [3.992, -0.056, 14.38], [8.988, 0.673, 17.007], [7.935, 9.548, 17.793], [4.749, 7.747, 18.159], [8.635, 0.775, 22.335], [2.137, 0.802, 18.789], [0.454, 0.353, 17.663], [9.935, 6.02, 21.968], [0.994, 1.051, 15.916], [2.022, 4.272, 20.865], [4.687, 9.518, 21.962], [6.152, 2.523, 20.576], [0.907, 9.521, 20.58], [3.597, 2.77, 18.28], [2.744, 2.724, 16.465], [5.833, 4.268, 22.394], [7.496, 6.289, 16.379], [8.681, 2.526, 20.382], [4.684, 6.019, 21.97], [2.019, 0.773, 20.863], [3.432, 2.529, 20.384], [8.559, 5.918, 18.177], [7.274, 7.77, 20.864], [0.559, 3.257, 16.239], [0.903, 6.02, 20.573], [7.31, 0.72, 18.778], [6.5, 9.366, 16.376], [2.318, 9.557, 16.877], [8.417, 2.481, 18.032], [8.639, 4.278, 22.34], [3.435, 9.518, 20.378], [0.902, 2.521, 20.573], [0.875, 8.004, 15.12], [7.165, 2.428, 16.366], [-0.02, 2.292, 18.063], [9.279, 4.166, 16.907], [3.071, 5.949, 14.677], [7.673, 7.721, 18.693], [9.934, 9.52, 21.969], [3.711, 6.033, 18.303], [0.584, 7.768, 22.39], [0.578, 0.773, 22.392], [4.684, 2.521, 21.969], [4.024, 7.675, 14.847], [0.582, 4.269, 22.39], [7.461, 4.255, 18.705], [3.391, 7.772, 22.332], [3.723, 9.398, 18.363], [9.933, 2.521, 21.967], [5.579, 8.93, 14.674], [-0.104, 6.324, 17.8], [2.958, 0.755, 15.911], [6.158, 9.519, 20.57], [8.681, 6.023, 20.382], [6.328, 4.314, 16.097], [9.019, 9.467, 15.022], [5.728, 5.868, 12.53], [6.727, 7.429, 14.011], [10.044, 4.94, 11.998], [7.504, 5.04, 14.171], [8.289, 1.08, 14.926], [9.666, 4.508, 13.882], [1.142, 4.751, 14.929], [4.286, 0.745, 17.451]]}, "run_times": ["melt and quench of 2 cells with the learned potential PET-MAD, 64 runs (154 atoms): 1,735 to 4,875 s each on 4 vCPUs (AMD EPYC, Intel Xeon).", "r²SCAN relaxation, 128 runs (154 atoms): 93 to 988 s each on 16 vCPUs (AMD EPYC, Intel Xeon).", "HSE06 single point, 4 runs (154 atoms): 385 to 633 s each on 16 vCPUs (AMD EPYC, Intel Xeon)."]}